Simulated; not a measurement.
{"material": "amorphous SiO₂/largely crystalline HfO₂ with an oxide layer of 75% W and 25% Yb", "family": "dipole layers between amorphous silica and largely crystalline hafnia", "design": {"dopant": "W", "codopant": "Yb", "share": 25}, "added_cations_1e14_per_cm2": {"W": 5.44, "Yb": 1.81}, "method": "Learned potentials made this structure. NEP89 quenched the two films, and PET-MAD relaxed them, and then, with every mass set to 25 u, melted the middle of the stack at 5000 K, held it at 3200 K for 4.5 ps, cooled it to 1400 K in 9 ps and then to 100 K, and relaxed it. r²SCAN in VASP at 420 eV (PAW, Γ point, dipole correction) then relaxed it for up to 12 steps, towards 0.12 eV/Å. Atoms tagged 0 stayed where the potentials put them, and those tagged 2 moved as one body. A threshold shift is the vacuum step of a blank, which is the same stack with a layer of HfO₂, less this stack's. The learned potential is poor for open 4f shells, so it melted Lu in place of Yb, and only the DFT relaxation tells the two apart. There Yb is trivalent, with its 4f electrons held in the core, so their levels are left out of the gap. Our DFT code has no PAW file of Eu, Gd or Yb with 4f in the core, so VASP calculated these cells. The undoped ones are our DFT code's.", "check_against_measurements": "This method missed its check: for six elements, differences between mean shifts were 0.32 V off, where 0.25 was allowed and predicting no change gives 0.44. That supports a large change's direction, and not its size. The other quantities are unchecked. No measured shift was compared for W. No measured shift was compared for Yb.", "limits": "There is no silicon channel, gate metal or fixed charge, and the layer was put at the interface by hand. The potentials have no explicit long-range electrostatics. PET-MAD's energies favour large dipoles more than r²SCAN's do, so it probably exaggerates differences between layers. The slab's free faces can set its gap. The melt's height is fixed by an assumed volume for each oxide, which the added thickness mostly repeats.", "note": "This is one small glass. Its step scatters from glass to glass by 0.6 to 1.2 V, depending on the layer, so only the mean of many is a prediction. A state's shares are of its weight inside VASP's PAW spheres, and another division would give other shares.", "zero_of_the_shifts": "The blank only adds HfO₂ to HfO₂, which should shift nothing, yet its vacuum step lies 0.26 ± 0.05 V from that of the stack with no layer, for an unknown cause. So the zero of these shifts is unsure by about that much, and those from the blank were mostly more negative than the measured ones. This layer's mean shift is negative from the blank and positive from the stack with no layer, so the calculation doesn't show which way it moves a threshold.", "threshold_shift_of_all_cells_V": {"mean": -0.183, "standard_error": 0.09, "cells": 126, "mean_from_the_stack_with_no_layer": 0.083}, "r2SCAN": {"vacuum_step_hafnia_less_silica_eV": -2.271, "slab_gap_eV": 2.691, "highest_filled_state_shares": {"O": 1.0, "Si": 0.0, "Hf": 0.0, "W": 0.0, "Yb": 0.0}, "lowest_empty_state_shares": {"O": 0.2, "Si": 0.01, "Hf": 0.01, "W": 0.76, "Yb": 0.02}, "threshold_shift_V": 0.932, "largest_force_left_eV_per_angstrom": 0.2, "dopants": {"W": {"effective_coordination_number": 4.89, "oxygen_bond_angstrom": 1.862, "share_of_its_oxygens_on_Si": 0.15, "share_of_its_oxygens_on_Hf": 0.5}, "Yb": {"effective_coordination_number": 4.35, "oxygen_bond_angstrom": 2.125, "share_of_its_oxygens_on_Si": 0.5, "share_of_its_oxygens_on_Hf": 0.1}}, "Si_O_Si_bridges": 45, "oxygens_on_one_Si": 7, "O_O_bonds": 0}, "structure_from_the_learned_potentials": {"cell_angstrom": [10.5, 10.5, 31.0], "elements": "O Si O O O O Si O O O Si O O O Si O O Si O Si O Si O O O Si O Si Si O Si Si O O O O Si O O O O O Si O O O O O Si Si Si Si O O O O O O O O Si O O Si Si Si O O Si O Si O Hf O O O Hf Hf Hf O O O Hf Hf O O O Hf Hf O O Hf O O O O Hf O O Hf Hf Hf O O O O O O Hf O Hf O O O O O Hf O Hf Hf O Hf O Hf O O O O O O Hf O Hf O O O O O Hf Hf O O O O O O O W O W O O O Yb O O O W O Yb W O O O O O O O O W O O W", "tags": "10101111011001011011101010001011110111000010000100101010010000010110110022222221112212211212111112211222112221112121212121212121221122121211121111111111111111111111111111111", "positions_angstrom": [[7.87, 2.886, 13.6], [9.276, 6.598, 9.076], [2.584, 0.335, 11.385], [2.996, 5.014, 5.359], [7.101, 2.264, 11.35], [8.315, 8.402, 12.81], [9.932, 5.865, 11.844], [9.582, 1.007, 15.479], [1.563, 6.036, 7.09], [8.93, 6.325, 10.631], [1.719, 1.379, 12.267], [9.256, 2.443, 7.643], [2.486, 1.594, 9.083], [0.389, 2.211, 18.088], [8.118, 1.306, 7.532], [7.14, 10.158, 11.013], [4.334, 3.626, 11.993], [5.619, 5.34, 8.63], [1.155, 2.501, 11.298], [3.453, 0.623, 10.043], [9.094, 4.844, 12.831], [3.418, 9.474, 7.613], [2.751, 1.982, 13.35], [8.483, 7.932, 8.557], [5.76, 8.91, 12.872], [4.455, 5.193, 6.062], [5.246, 6.572, 5.699], [1.819, 4.564, 6.426], [6.883, 1.587, 13.883], [4.248, 5.209, 7.719], [4.209, 2.671, 13.274], [0.299, 3.603, 10.533], [10.472, 7.072, 12.771], [0.665, 5.056, 11.172], [0.328, 7.123, 9.022], [7.638, 0.228, 13.532], [0.16, 0.186, 14.561], [4.395, 3.415, 14.7], [0.644, 3.569, 8.93], [4.739, 2.2, 7.776], [10.146, 8.079, 6.648], [4.772, 8.794, 7.037], [7.169, 9.52, 12.512], [6.522, 4.073, 8.11], [7.016, 1.912, 6.498], [3.622, 9.763, 9.215], [6.17, 6.789, 8.157], [4.972, 1.124, 10.349], [5.922, 2.996, 7.02], [5.887, 7.631, 6.784], [6.617, 1.077, 10.389], [8.675, 8.676, 7.132], [0.462, 0.757, 13.087], [8.685, 10.321, 7.18], [9.212, 3.359, 10.849], [0.257, 4.085, 6.323], [2.465, 3.141, 6.947], [4.679, 6.1, 12.663], [2.119, 8.528, 7.466], [7.323, 1.287, 8.947], [10.026, 3.853, 7.776], [3.101, 0.407, 6.88], [5.366, 3.873, 5.76], [5.248, 4.961, 11.728], [0.922, 7.451, 7.529], [7.996, 3.525, 11.99], [6.816, 4.673, 12.032], [9.201, 5.213, 8.177], [9.504, 7.904, 13.791], [5.202, 5.315, 10.154], [3.167, 1.871, 7.628], [7.318, 8.254, 6.294], [9.692, 2.413, 24.112], [8.337, 9.416, 25.572], [3.086, 5.912, 25.582], [8.336, 5.912, 25.574], [9.705, 5.911, 24.105], [7.035, 4.16, 25.211], [9.704, 9.414, 24.103], [9.428, 5.937, 21.941], [4.028, 0.683, 20.031], [6.467, 7.756, 20.118], [1.79, 7.662, 25.212], [7.042, 7.663, 25.203], [4.26, 4.177, 20.077], [8.278, 0.676, 23.622], [5.887, 2.414, 25.64], [0.194, 2.454, 20.222], [7.975, 7.579, 21.449], [3.028, 4.155, 23.631], [1.497, 0.369, 15.47], [1.782, 0.664, 25.219], [10.267, 9.15, 14.486], [4.126, 9.483, 22.032], [6.436, 4.783, 18.965], [6.668, 4.043, 15.962], [5.381, 9.459, 20.418], [0.634, 2.413, 25.641], [5.557, 4.16, 23.827], [5.256, 2.295, 20.124], [2.791, 4.156, 21.484], [4.452, 5.913, 24.109], [0.309, 4.16, 23.829], [5.897, 5.918, 25.632], [0.264, 6.172, 18.074], [6.837, 5.761, 21.55], [3.041, 7.665, 23.628], [5.556, 0.667, 23.827], [4.44, 2.414, 24.119], [9.401, 2.438, 21.972], [2.758, 0.68, 21.559], [4.13, 5.919, 21.997], [5.898, 9.411, 25.633], [1.614, 2.377, 21.69], [5.567, 7.664, 23.816], [9.422, 0.663, 20.14], [7.035, 0.665, 25.211], [9.787, 3.837, 15.963], [4.452, 9.414, 24.111], [9.288, 7.326, 17.726], [3.078, 2.416, 25.6], [2.586, 7.687, 21.585], [8.279, 4.154, 23.623], [8.158, 4.211, 21.552], [0.645, 5.916, 25.636], [1.564, 9.509, 21.777], [3.086, 9.416, 25.583], [4.164, 2.384, 21.958], [0.308, 0.667, 23.828], [3.027, 0.676, 23.633], [5.231, 6.089, 20.266], [5.245, 6.839, 18.085], [1.784, 4.16, 25.218], [8.329, 2.414, 25.591], [0.952, 7.82, 20.211], [0.319, 7.663, 23.819], [6.878, 2.657, 21.349], [8.292, 7.665, 23.618], [7.929, 0.759, 21.473], [0.19, 5.788, 20.073], [9.493, 9.19, 21.661], [0.644, 9.41, 25.635], [6.534, 0.627, 20.028], [8.906, 7.03, 19.661], [2.96, 8.839, 14.407], [2.792, 9.14, 17.175], [3.924, 7.725, 20.147], [3.116, 10.01, 15.751], [1.415, 4.097, 19.91], [9.635, 2.294, 16.839], [1.338, 0.516, 19.891], [5.108, 9.368, 15.655], [4.553, 4.356, 17.011], [8.366, 4.954, 14.894], [3.945, 1.214, 16.106], [7.926, 5.886, 17.071], [5.248, 9.42, 18.323], [6.139, 5.332, 17.28], [9.078, 6.966, 15.036], [4.717, 7.625, 13.968], [5.155, 2.626, 16.296], [5.391, 1.554, 13.234], [5.385, 2.243, 18.03], [7.578, 8.63, 17.087], [6.529, 1.636, 15.499], [10.128, 9.136, 18.536], [9.383, 4.094, 19.973], [5.757, 6.81, 15.775], [1.643, 5.881, 21.611], [5.842, 8.397, 17.019], [6.975, 9.446, 21.829], [8.178, 2.278, 17.714], [0.201, 9.587, 20.206]]}, "structure_after_r2SCAN": {"cell_angstrom": [10.5, 10.5, 31.0], "elements": "O Si O O O O Si O O O Si O O O Si O O Si O Si O Si O O O Si O Si Si O Si Si O O O O Si O O O O O Si O O O O O Si Si Si Si O O O O O O O O Si O O Si Si Si O O Si O Si O Hf O O O Hf Hf Hf O O O Hf Hf O O O Hf Hf O O Hf O O O O Hf O O Hf Hf Hf O O O O O O Hf O Hf O O O O O Hf O Hf Hf O Hf O Hf O O O O O O Hf O Hf O O O O O Hf Hf O O O O O O O W O W O O O Yb O O O W O Yb W O O O O O O O O W O O W", "tags": "10101111011001011011101010001011110111000010000100101010010000010110110022222221112212211212111112211222112221112121212121212121221122121211121111111111111111111111111111111", "positions_angstrom": [[7.931, 2.955, 13.597], [9.276, 6.598, 9.076], [2.615, 0.371, 11.412], [2.996, 5.014, 5.359], [7.06, 2.433, 11.299], [8.59, 8.64, 12.642], [10.025, 5.899, 11.818], [9.689, 1.007, 15.592], [1.563, 6.036, 7.09], [8.966, 6.328, 10.64], [1.79, 1.426, 12.317], [9.256, 2.443, 7.643], [2.486, 1.594, 9.083], [0.491, 2.37, 18.202], [8.118, 1.306, 7.532], [7.173, 10.312, 11.071], [4.418, 3.708, 12.066], [5.619, 5.34, 8.63], [1.212, 2.543, 11.35], [3.46, 0.63, 10.045], [9.206, 4.87, 12.814], [3.418, 9.474, 7.613], [2.845, 2.032, 13.387], [8.483, 7.932, 8.557], [5.999, 8.906, 12.973], [4.455, 5.193, 6.062], [5.246, 6.572, 5.699], [1.819, 4.564, 6.426], [6.962, 1.668, 13.96], [4.248, 5.209, 7.719], [4.294, 2.735, 13.327], [0.344, 3.607, 10.538], [10.607, 7.116, 12.711], [0.735, 5.074, 11.132], [0.328, 7.123, 9.022], [7.733, 0.32, 13.609], [0.271, 0.204, 14.653], [4.497, 3.496, 14.756], [0.644, 3.569, 8.93], [4.739, 2.2, 7.776], [10.146, 8.079, 6.648], [4.772, 8.794, 7.037], [7.326, 9.639, 12.53], [6.522, 4.073, 8.11], [7.016, 1.912, 6.498], [3.622, 9.763, 9.215], [6.17, 6.789, 8.157], [4.969, 1.16, 10.355], [5.922, 2.996, 7.02], [5.887, 7.631, 6.784], [6.614, 1.183, 10.395], [8.675, 8.676, 7.132], [0.565, 0.82, 13.195], [8.685, 10.321, 7.18], [9.262, 3.355, 10.867], [0.257, 4.085, 6.323], [2.465, 3.141, 6.947], [4.733, 6.204, 12.67], [2.119, 8.528, 7.466], [7.323, 1.287, 8.947], [10.026, 3.853, 7.776], [3.101, 0.407, 6.88], [5.366, 3.873, 5.76], [5.319, 5.044, 11.761], [0.922, 7.451, 7.529], [8.041, 3.605, 11.987], [6.89, 4.796, 12.117], [9.201, 5.213, 8.177], [9.626, 7.987, 13.694], [5.267, 5.317, 10.172], [3.167, 1.871, 7.628], [7.318, 8.254, 6.294], [9.788, 2.636, 24.196], [8.433, 9.639, 25.657], [3.182, 6.135, 25.666], [8.433, 6.135, 25.658], [9.801, 6.134, 24.189], [7.131, 4.383, 25.296], [9.8, 9.637, 24.188], [9.542, 6.148, 22.051], [4.16, 0.899, 20.125], [6.582, 7.974, 20.253], [1.886, 7.885, 25.296], [7.138, 7.886, 25.288], [4.387, 4.393, 20.185], [8.374, 0.899, 23.706], [5.983, 2.638, 25.724], [0.316, 2.678, 20.309], [8.076, 7.79, 21.57], [3.124, 4.378, 23.715], [1.592, 0.41, 15.591], [1.878, 0.887, 25.304], [10.417, 9.154, 14.52], [4.25, 9.702, 22.123], [6.564, 5.013, 19.042], [6.808, 4.196, 16.037], [5.517, 9.684, 20.512], [0.73, 2.636, 25.726], [5.653, 4.383, 23.912], [5.378, 2.514, 20.201], [2.916, 4.37, 21.571], [4.548, 6.136, 24.194], [0.405, 4.383, 23.913], [5.993, 6.141, 25.716], [0.376, 6.404, 18.211], [6.957, 5.973, 21.63], [3.137, 7.888, 23.712], [5.652, 0.89, 23.912], [4.536, 2.637, 24.203], [9.506, 2.674, 22.07], [2.885, 0.899, 21.646], [4.252, 6.154, 22.08], [5.994, 9.634, 25.718], [1.734, 2.588, 21.764], [5.663, 7.887, 23.9], [9.551, 0.881, 20.286], [7.131, 0.888, 25.295], [9.896, 3.892, 15.977], [4.548, 9.637, 24.196], [9.375, 7.521, 17.916], [3.174, 2.638, 25.684], [2.732, 7.896, 21.669], [8.375, 4.377, 23.707], [8.276, 4.436, 21.644], [0.741, 6.139, 25.72], [1.697, 9.726, 21.887], [3.182, 9.639, 25.668], [4.276, 2.597, 22.05], [0.404, 0.89, 23.913], [3.123, 0.899, 23.717], [5.365, 6.31, 20.337], [5.417, 7.057, 18.185], [1.88, 4.383, 25.302], [8.425, 2.638, 25.675], [1.098, 8.024, 20.326], [0.415, 7.886, 23.903], [6.996, 2.904, 21.42], [8.388, 7.888, 23.702], [8.031, 1.012, 21.57], [0.327, 5.993, 20.188], [9.624, 9.371, 21.782], [0.74, 9.633, 25.719], [6.652, 0.863, 20.147], [9.007, 7.21, 19.802], [3.135, 9.017, 14.437], [3.01, 9.175, 17.238], [4.06, 7.946, 20.231], [3.264, 10.137, 15.838], [1.54, 4.312, 20.008], [9.761, 2.367, 16.902], [1.47, 0.716, 19.988], [5.278, 9.57, 15.703], [4.691, 4.546, 17.066], [8.495, 4.995, 14.856], [4.036, 1.36, 16.236], [8.092, 6.066, 17.135], [5.485, 9.653, 18.419], [6.295, 5.54, 17.32], [9.006, 7.02, 14.814], [4.817, 7.704, 14.004], [5.264, 2.799, 16.379], [5.474, 1.614, 13.302], [5.533, 2.437, 18.13], [7.748, 8.777, 17.113], [6.625, 1.78, 15.572], [10.212, 9.334, 18.673], [9.52, 4.311, 20.081], [5.852, 6.974, 15.864], [1.777, 6.093, 21.705], [5.986, 8.607, 17.084], [7.11, 9.685, 21.911], [8.282, 2.367, 17.76], [0.327, 9.792, 20.335]]}, "run_times": ["melt and quench of 2 cells with the learned potential PET-MAD, 64 runs (173 atoms): 2,274 to 6,916 s each on 4 vCPUs (AMD EPYC, Intel Xeon).", "r²SCAN relaxation in VASP, 128 runs (173 atoms): 1,358 to 14,206 s each on 16 vCPUs (AMD EPYC, Intel Xeon).", "HSE06 single point in VASP, 4 runs (173 atoms): 2,264 to 3,886 s each on 16 vCPUs (AMD EPYC, Intel Xeon)."]}